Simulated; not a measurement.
{"formula": "RbTi2Br9", "space_group": "P2/c", "property": "relaxed structure and formation energy", "method": {"name": "r²SCAN+rVV10", "program": "dft"}, "notes": ["The hull is built from a list of measured and predicted phases of these elements, in the same method. Most of those were relaxed by a learned potential and then loosely by DFT, which in a few left the potential's cell as it was.", "In our tests the cohesive energies of 22 transition metals missed by 0.4 eV per atom on average, and a compound carries its elements' errors in proportion.", "A label such as Br1 counts that element's sites, in the structure's order.", "The formation energy is relative to bcc Rb, ω-Ti (lower in r²SCAN+rVV10 than its usual form) and solid Br₂.", "Our list of phases has no other structure of this formula, so none was compared.", "The gap of a halide in r²SCAN+rVV10 is typically 25 to 35% too narrow, by our tests."], "values": {"formation_energy_eV_per_atom": -1.471, "energy_above_hull_meV_per_atom": 5, "cohesive_energy_eV_per_atom": 3.47, "band_gap_eV": 1.83, "gap_is_direct": false, "least_direct_gap_eV": 1.86, "density_g_per_cm3": 4.15, "volume_Å3_per_atom": 30.04, "magnetic_order": "none", "dimensions_of_bonding": 3, "is_polar": false, "nearest_neighbours_Å": {"Ti–Br": 2.38, "Rb–Br": 3.62}, "neighbours": {"Rb": "12 Br at 3.62 to 3.85 Å [RbBr₁₂ anticuboctahedron]", "Ti": "6 Br at 2.38 to 2.66 Å [TiBr₆ octahedron, uneven bonds, angles 80 to 98°]", "Br1": "2 Ti at 2.62 Å (84° apart)", "Br2 and Br3": "1 Ti at 2.41 Å and 2 Rb at 3.67 to 3.85 Å", "Br4": "1 Ti at 2.38 Å and 1 Rb at 3.62 Å", "Br5": "2 Ti at 2.64 and 2.66 Å (83° apart) and 1 Rb at 3.81 Å"}, "shortest_distances_of_other_pairs_Å": {"Ti–Ti": 3.52}, "lowest_mixture_of_other_formulas": [{"formula": "TiBr4", "space_group": "C2/c", "share_of_atoms": 0.625, "formation_energy_eV_per_atom": -1.336, "structure_is_by_analogy": true}, {"formula": "Rb2TiBr6", "space_group": "Fm-3m", "share_of_atoms": 0.375, "formation_energy_eV_per_atom": -1.71, "structure_is_by_analogy": true}], "energy_above_that_mixture_meV_per_atom": 5}, "structure": {"cell": {"a": 9.571, "b": 6.518, "c": 12.564, "beta": 113.09}, "sites": [["Rb", "2e", 0, 0.0856, 0.25], ["Ti", "4g", 0.3233, 0.245, 0.6321], ["Br", "2f", 0.5, 0.4571, 0.25], ["Br", "4g", 0.1067, 0.3985, 0.6534], ["Br", "4g", 0.2036, 0.0782, 0.0553], ["Br", "4g", 0.2944, 0.4022, 0.4541], ["Br", "4g", 0.4112, 0.0904, 0.8443]], "relaxed_in": "r²SCAN+rVV10", "before_relaxation": {"source": "a guess, made by putting other elements into another crystal's structure, and relaxing or resizing it with learned potentials", "space_group": "P2/c", "cell": {"a": 9.966, "b": 6.862, "c": 12.821, "beta": 114.04}, "sites": [["Rb", "2e", 0, 0.0808, 0.25], ["Ti", "4g", 0.319, 0.2271, 0.6379], ["Br", "2f", 0.5, 0.4935, 0.25], ["Br", "4g", 0.1222, 0.3726, 0.674], ["Br", "4g", 0.2018, 0.0814, 0.0649], ["Br", "4g", 0.2725, 0.3852, 0.461], ["Br", "4g", 0.4302, 0.0819, 0.8505]]}}, "notes_on_the_results": {"notes": ["DFT reaches this structure both by itself and after a learned potential has taken the relaxation's first steps. No distortion of lower symmetry was looked for, except any that an order of spins or orbitals brings, so the crystal may be unstable against one.", "Through its 6 Br, Ti shares a face with 1 Ti. That count leaves out Rb.", "The TiBr₄ in the mixture lies 3 meV per atom below a measured form, which is in space group Pa-3 (COD 1535632).", "No moments survive from a start with parallel spins.", "The band gap is indirect, from a point near k = (0.04, 0.37, 0.03) to the zone-boundary point k = (0.5, 0, 0). The least direct gap lies at a point near k = (0, 0.42, 0). Here k is in the reciprocal axes of the conventional cell."], "on_the_method": {"known_error": "On compounds with a large volume per atom in our tests, it missed measured formation enthalpies by 0.06 eV per atom and volumes by 1.7% on average. Its competing phases and elements may have used any of our builds. Put on one zero, their energies agreed within 0.13 meV per atom in nine of ten, but about one magnetic run in fifty ended in another state."}}, "run_times": {"relaxation_and_ground_state": ["The learned potential PET-MAD, first guess at the structure, which DFT may not use (24 atoms): 12 s on 4 vCPUs (Intel Xeon).", "r²SCAN+rVV10 single point, 3 runs (24 atoms): from 13 s to 18 s (both of those: 12 k-points, spin-polarised) on 16 vCPUs (Intel Xeon), summing to 46 s.", "r²SCAN+rVV10 relaxation, 2 runs (24 atoms, 12 k-points): 14 s (6 steps) and 17 s (8 steps) on 16 vCPUs (Intel Xeon).", "r²SCAN+rVV10 single point with band energies, 3 runs (24 atoms, 12 k-points): from 12 s (bands at 23 k-points) to 28 s (bands at 55 k-points) on 16 vCPUs (Intel Xeon), summing to 55 s.", "Together these used 36 vCPU-minutes."]}}